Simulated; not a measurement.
{"formula": "Ca2LaNi8Pt", "space_group": "R-3m", "property": "plasma frequency and Fermi velocity", "method": {"name": "r²SCAN", "program": "The DFT code and BoltzTraP2 26.3.1", "known_error": "In our tests on 28 metals, its plasma frequencies missed the measured ones by 13% in the median and were mostly too high, most of all in the magnets Fe and FeSn, at 1.7 and 2.6 times the measured."}, "notes": ["BoltzTraP2 interpolated the bands from 826 irreducible k-points. The sums over the Fermi surface are at 300 K, without spin–orbit coupling. The plasma frequency is Drude's, unscreened. All electrons are taken to have one mean free path λ, which isn't calculated. Correlations that make electrons heavier are left out.", "These are the figures of the magnetic order that is given, and can change much with that order."], "caution": "The crystal's structure or ground state is in some doubt; see the notes after the results.", "values": {"plasma_frequency_eV": 2.86, "rms_fermi_velocity_1e5_m_per_s": 2.81, "resistivity_times_mean_free_path_1e-16_ohm_m2": 18.4, "lowest_plasma_frequency_eV": 2.81, "highest_plasma_frequency_eV": 2.89, "resistivity_times_mean_free_path_along_best_axis_1e-16_ohm_m2": 18.0, "resistivity_times_mean_free_path_along_worst_axis_1e-16_ohm_m2": 19.4, "spin_polarisation_of_current_percent": 2}, "structure": {"cell": {"a": 5.006, "c": 24.791}, "sites": [["Ca", "6c", 0, 0, 0.1408], ["La", "3a", 0, 0, 0], ["Ni", "6c", 0, 0, 0.3326], ["Ni", "18h", 0.1663, 0.8337, 0.2544], ["Pt", "3b", 0, 0, 0.5]], "relaxed_in": "r²SCAN", "starting_structure": "a calculated one from the Open Quantum Materials Database"}, "ground_state": {"method": "r²SCAN", "program": "dft", "energy_above_hull_meV_per_atom": 7, "magnetic_order": "ferromagnetic", "kind_of_order_is_decided_in_this_method": false}, "notes_on_the_results": {"notes": ["The plasma frequency is 2.89 eV in the ab plane and 2.81 along c, with a root mean square of 2.86.", "The resistivity times λ is 18.0 × 10⁻¹⁶ Ω m² in the ab plane and 19.4 along c, with a harmonic mean of 18.4.", "The mean plasma frequency is 2.04 eV for the majority spin and 2.00 eV for the minority spin, which add in squares. In these sums the two spins have 0.17 and 0.42 states per eV and atom, with root-mean-square velocities of 3.74 and 2.33 × 10⁵ m/s. With one relaxation time, the current's spin polarisation is 2%, in favour of the majority spin.", "The remaining notes are on the crystal's structure and ground state.", "The magnetic order is undecided, since the lowest states are too close to rank with confidence. DFT often gives a metal weak moments that the real one lacks, so this one's may not be real."]}, "run_times": {"this_property": ["r²SCAN single point with band energies, 8 runs (12 atoms, 512 k-points, spin-polarised): from 35 s (bands at 58 k-points) to 2.5 min (bands at 320 k-points) on 16 vCPUs (Intel Xeon), summing to 11 min.", "BoltzTraP2, band interpolation and Boltzmann transport, 4 runs (12 atoms): from 5 s (20 bands, 132 irreducible k-points) to 10 s (20 bands, 826 irreducible k-points) on 4 vCPUs (Intel Xeon), summing to 27 s.", "Together these used 2.9 vCPU-hours."]}}